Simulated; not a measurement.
{"title": "Selective deposition: binding and first reactions of HexSH [hexanethiol] on amorphous Si₃N₄ with 4.3 NH₂ and 4.3 NH per nm²", "notation": "A star marks what is bound to the surface.", "series": [{"series": "Selective deposition: HexSH [hexanethiol] on each surface", "what_changes": "the surface"}, {"series": "Selective deposition: each inhibitor on amorphous Si₃N₄ with 4.3 NH₂ and 4.3 NH per nm²", "what_changes": "the inhibitor"}], "method": {"slab": "The slab was cut from a glass that learned NEP potentials quenched from the melt, and that r²SCAN+rVV10 relaxed to zero stress. Its lower part is held, and the cut bonds there are capped with H. The learned PET-MAD-S 1.6 annealed both the glass and the slab's top, and r²SCAN+rVV10 then chose among several forms. For this record DFT relaxed all but the 39 held atoms of the slab's 105 (Si₃₁N₄₆H₂₈), in a periodic cell of 10.73 by 10.87 Å at 87° (1.16 nm²) that is 32.5 Å high.", "dft": "Plane-wave PAW DFT, with a cutoff of 510 eV (around which the plane waves fade out), the Γ point alone, Gaussian smearing of 0.01 eV and a dipole correction. Each gas is one molecule in a box, at the same cutoff. Structures were converged on r²SCAN+rVV10's own forces, to 0.03 eV/Å unless a doubt says otherwise, by our optimiser, in which a learned potential only chooses the next point. Each energy is then a single point with a search for lower electronic states, magnetic ones included. The values in HSE06-D3(BJ), optB88-vdW, rev-vdW-DF2 and ωB97M-V are such single points on r²SCAN+rVV10's structures, and not those methods' own minima or saddles.", "search_for_poses": "Poses of the whole molecule were proposed by the learned potential PET-MAD-S 1.6.0 and another learned potential, from 240 starts and by brief heating. DFT relaxed 6 of the lowest. The bound state is the lowest that stayed whole, of those and of the reactions' own starts, and a lower one may exist.", "search_for_reactions": "The sorts of reaction were chosen by rule, from the molecule's groups and the face's sites. Each was searched with the potential PET-MAD (PET-MAD-S 1.6, learned from r²SCAN without spin), with D3(BJ) added, from many docked starts at a few sites of each kind and from the lowest poses, by climbing from half-made bonds and by driving them. A second search with a learned potential proposed further paths. DFT followed the likeliest paths of the likeliest sorts, going by their tops and by how firmly their products are held. A product is its own path's, and a lower one may lie at another site. A saddle has a negative curvature in DFT, and was followed down on both sides. No barrier was searched for between the gas, the bound state and a path's own start. A lower path, or another reaction altogether, may exist.", "warnings": "The optimiser's points go through the program's interface for dynamics, which can warn of a trajectory's energy whenever the search jumps to an unrelated structure. A real change of electronic state at a given structure shows against its single point, and is then listed as a doubt.", "states": "All of these are r²SCAN+rVV10's, unless a key names another method. An atom's number is its place in the cell, and a bonded neighbour is any atom within about 1.3 times the sum of the covalent radii, which at a saddle can be a mere contact. Energies count from the surface before the step, with any arriving gas far away. An imaginary wavenumber is from DFT's curvature along a direction that the optimiser's model gave, so its size is a lower limit. A slab's gap and edges are those of the whole thin slab at its k-points, surface states and underside included, so they aren't the material's own. Where a molecule has no bound empty level, its LUMO is a state of its box. The dipole is the whole cell's, and is positive where its positive end is on top. Lists of vibrations hold the other atoms still, and so can give a smaller imaginary one. Positions are those of the molecule and the atoms that hold it, with the vacuum along +z."}, "known_errors": ["This method's transition states missed our check against measurements: r²SCAN+rVV10 put 18 of 19, mostly of small molecules on silicon and metals, lower against the gas than experiments do, and was off by 0.38 eV on average (76% of their mean size, or 3.7 decades in a rate at 250 °C), and rev-vdW-DF2 by 0.30 eV (59%). A second check judged r²SCAN+rVV10's mean errors by pass marks that we fixed beforehand. Its measurements are mostly of small molecules, and its desorptions mostly of weakly bound ones, near 200 K. The 55 free-energy barriers to desorption from metals were 22% off, mostly too high, which passes, but is no better than guessing one value for all (rev-vdW-DF2 was 30% off, mostly too low, and misses). Without Au and Ag r²SCAN+rVV10's error is 32%, which would miss. The 31 on bare oxides and graphite were 18% off, which passes (rev-vdW-DF2 was 29% off, and misses). The 20 prefactors of desorption were 1.5 decades off, mostly too high, which only just passes, but is no better than guessing one value for all. The 16 free-energy barriers to a first reaction on metals were 26% off, mostly too low, which misses (rev-vdW-DF2 was 26% off, mostly too low, and misses). The 14 free-energy barriers to a layer's decomposition on metals were 51% off, mostly too high, which misses, and is no better than guessing one value for all (rev-vdW-DF2 was 50% off, and misses). The worst was four times too high, in a perfect layer that left its fragments no free site, and 3 more layers gave no value. The 10 chances that a precursor reacts at a collision were 4.2 decades off, too high in 8, which misses, and is no better than guessing one value for all (rev-vdW-DF2 was 4.0 decades off, too high in 8, and misses). About half of those references are our estimates from the dose that saturates a face, whereas the calculation is for its best site. The 12 chances that H₂ or CH₄ reacts at a collision with a metal were 1.6 decades off, too high in 12, which passes (rev-vdW-DF2 was 1.0 decades off, too high in 10, and passes). The 43 full layers' densities were 27% off, which misses. On metals the outcome was right for 42 of 43 molecules that react on heating, and 18 of 27 that leave whole, which misses. Another 5 of its slowest cases hadn't ended. No rate was checked for a precursor of Mo, Ru or Hf, on a native oxide, or for any precursor on a layer.", "In r²SCAN+rVV10, 39 bound states moved by 0.02 eV on average (1% of the binding), and by 0.2 eV at most. The tops of 34 fastest reactions moved by 0.11 eV (11% of the barrier): four were lower by 0.1 to 0.5 eV, and three were higher, the worst by 0.8 and 1.2 eV. Once a slower reaction's top fell by 0.5 eV, which made it the fastest. Both searches share their potentials and their rules for sites, so they can miss the same path.", "Outside the rates, energies are electronic ones, extrapolated to no smearing, with no zero-point, thermal or entropy terms and no spin–orbit coupling. They hold for this slab and coverage, and the slab's size wasn't varied for this case.", "The face is one ideal slab, without steps, defects or impurities other than any that its description names, and it carries one such molecule in each cell.", "These are calculated steps on ideal slabs, and no forecast of whether or where a film grows, even where the methods agree. A rule that we built on such steps called 22 of 50 published cases of selective deposition rightly (44%), where always saying “no selectivity” gets 25.", "The Si₃N₄ slab isn't in its lowest form. The values here count from the slab as it was prepared, unless they say otherwise."], "doubts": ["This is one patch of 1.2 nm² of one glass, whose sites differ from each other and from other patches'. Its top has tetrahedra that share an edge, which may be unusually reactive."], "binding": {"value": {"quantity": "adsorption energy, which is negative where it binds. With its sign turned it's the barrier to desorption, if none lies in the way of adsorption", "eV": {"r²SCAN+rVV10": -0.86, "HSE06-D3(BJ)": -1.02, "optB88-vdW": -1.03, "rev-vdW-DF2": -0.8, "ωB97M-V": -0.9}, "agreement": "The slab's 5 methods with dispersion agree on the sign, and span 0.23 eV, or 27% of r²SCAN+rVV10's value."}, "relaxed_poses_above_the_lowest_in_r²SCAN+rVV10_eV": "0.00, 0.01, 0.02, 0.06, 0.07, 0.09. These are the relaxations' own energies, before any search for a lower magnetic state.", "held_by": "1 hydrogen bond between its H and the face's N and 1 hydrogen bond between its S and the face's H", "shortest_distances_Å": {"its H to the face's N": 2.12, "its S to the face's H": 2.48}, "states": {"the surface alone": {"bonded_neighbours_Å": {"N97": "H98 1.01, H99 1.01, Si63 1.72", "H101": "N100 1.01"}, "bader_charges_e": {"N97": -1.57, "H101": 0.38}, "gap_eV": {"r²SCAN+rVV10": 3.77, "HSE06-D3(BJ)": 4.4}, "band_edges_from_the_vacuum_eV": {"r²SCAN+rVV10": {"highest_filled": -4.53, "lowest_empty": -0.76}, "HSE06-D3(BJ)": {"highest_filled": -5.15, "lowest_empty": -0.75}}, "dipole_e_Å": 0.48}, "the free molecule": {"bonded_neighbours_Å": {"S112": "H126 1.34, C111 1.82", "H126": "S112 1.34"}, "bader_charges_e": {"S112": 0.0, "H126": -0.06}, "homo_lumo_gap_eV": {"r²SCAN+rVV10": 5.42, "HSE06-D3(BJ)": 5.8}}, "the bound molecule": {"bonded_neighbours_Å": {"N97": "H98 1.01, H99 1.01, Si63 1.73", "H101": "N100 1.02", "S112": "H126 1.36, C111 1.83", "H126": "S112 1.36"}, "bader_charges_e": {"N97": -1.54, "H101": 0.41, "S112": -0.15, "H126": 0.09, "sum over the atoms from the gas": -0.03}, "gap_eV": {"r²SCAN+rVV10": 3.85, "HSE06-D3(BJ)": 4.52}, "dipole_e_Å": 0.43}}, "vibrations": {"method": "r²SCAN+rVV10, harmonic, with imaginary wavenumbers written as negative", "moving_atoms": "C6H16NS", "zero_point_energy_less_the_reactants_eV": 0.03, "wavenumbers_per_cm": [3592, 3489, 3092, 3084, 3069, 3055, 3045, 3032, 3025, 3010, 3002, 3000, 2995, 2984, 2974, 2455, 1546, 1508, 1497, 1491, 1476, 1474, 1473, 1469, 1390, 1382, 1373, 1360, 1332, 1323, 1302, 1273, 1267, 1223, 1176, 1127, 1106, 1082, 1069, 1039, 976, 940, 934, 897, 880, 873, 811, 778, 729, 665, 657, 600, 501, 453, 402, 376, 354, 324, 254, 234, 191, 189, 158, 129, 106, 79, 69, 66, 55, 52, 44, 19]}, "positions_Å": "Si63 1.45 4.25 12.37; N97 1.56 4.97 13.94; H98 1.14 5.88 14.05; H99 1.30 4.36 14.71; N100 7.07 7.71 14.04; H101 6.36 7.03 14.29; C106 4.79 12.27 16.32; C107 5.45 10.92 16.60; C108 4.44 9.78 16.67; C109 5.06 8.46 17.13; C110 4.03 7.36 17.37; C111 3.42 6.78 16.11; S112 4.57 5.62 15.28; H113 5.51 13.09 16.39; H114 4.00 12.47 17.05; H115 4.35 12.28 15.32; H116 6.01 10.97 17.54; H117 6.19 10.70 15.82; H118 3.65 10.06 17.38; H119 3.95 9.67 15.70; H120 5.61 8.64 18.06; H121 5.80 8.13 16.39; H122 3.22 7.77 17.99; H123 4.48 6.55 17.96; H124 2.52 6.20 16.35; H125 3.15 7.56 15.40; H126 3.63 5.21 14.39"}, "reactions": [{"sort": "condensation of its S–H with the face's N–H group", "equation": "NH₂* + HexSH → C₆H₁₃S* + NH₃", "reacting_bonds": {"where_the_path's_search_began": "in place of an NH₂ bonded to one Si", "bonds_to_form": ["H126–N103", "Si71–S112"], "bonds_to_break": ["S112–H126"], "bonds_free_to_break_or_stay": ["Si71–N103"]}, "outcome": "One saddle was found on the path. DFT relaxed another start at this site to a minimum with the by-product still adsorbed, and that gives the products on the surface. No way to it was joined.", "values": [{"quantity": "barrier, from the bound molecule to the highest saddle", "eV": {"r²SCAN+rVV10": 0.98, "HSE06-D3(BJ)": 0.98, "optB88-vdW": 0.98, "rev-vdW-DF2": 0.93, "ωB97M-V": 1.01}, "agreement": "The slab's 5 methods with dispersion span 0.08 eV, or 8% of r²SCAN+rVV10's value."}, {"quantity": "energy of the highest saddle, from the reactants apart", "eV": {"r²SCAN+rVV10": 0.12, "HSE06-D3(BJ)": -0.04, "optB88-vdW": -0.05, "rev-vdW-DF2": 0.12, "ωB97M-V": 0.11}, "agreement": "The slab's 5 methods with dispersion disagree on the sign, and span 0.17 eV, or 142% of r²SCAN+rVV10's value."}, {"quantity": "reaction energy with all the products on the surface, from the reactants apart", "eV": {"r²SCAN+rVV10": -0.92, "HSE06-D3(BJ)": -1.12, "optB88-vdW": -1.11, "rev-vdW-DF2": -0.9, "ωB97M-V": -0.97}, "agreement": "The slab's 5 methods with dispersion agree on the sign, and span 0.22 eV, or 24% of r²SCAN+rVV10's value."}, {"quantity": "reaction energy with the by-product in the gas, from the reactants apart", "eV": {"r²SCAN+rVV10": -0.37, "HSE06-D3(BJ)": -0.55, "optB88-vdW": -0.53, "rev-vdW-DF2": -0.38, "ωB97M-V": -0.42}, "agreement": "The slab's 5 methods with dispersion agree on the sign, and span 0.18 eV, or 49% of r²SCAN+rVV10's value."}, {"quantity": "desorption energy of the by-product, which includes the surface's relaxation afterwards, with no barrier searched for", "eV": {"r²SCAN+rVV10": 0.55, "HSE06-D3(BJ)": 0.56, "optB88-vdW": 0.58, "rev-vdW-DF2": 0.52, "ωB97M-V": 0.54}, "agreement": "The slab's 5 methods with dispersion agree on the sign, and span 0.06 eV, or 11% of r²SCAN+rVV10's value."}], "states": [{"state": "the path's start", "is": "a minimum", "energy_eV": -0.8, "lengths_Å": {"H126–N103": 2.08, "Si71–S112": 4.27, "S112–H126": 1.36, "Si71–N103": 1.72}, "bonded_neighbours_Å": {"Si71": "N103 1.72, N66 1.74, N70 1.78, N58 1.81", "N103": "H105 1.01, H104 1.01, Si71 1.72", "S112": "H126 1.36, C111 1.82", "H126": "S112 1.36"}, "bader_charges_e": {"Si71": 3.18, "N103": -1.54, "S112": -0.15, "H126": 0.08, "sum over the atoms from the gas": -0.04}, "gap_eV": {"r²SCAN+rVV10": 3.9, "HSE06-D3(BJ)": 4.62}, "dipole_e_Å": 0.29}, {"state": "the saddle", "is": "a saddle", "energy_eV": 0.12, "lengths_Å": {"H126–N103": 1.02, "Si71–S112": 2.83, "S112–H126": 2.35, "Si71–N103": 1.86}, "angles_deg": {"S112–H126–N103": 120, "Si71–N103–H126": 109, "H126–S112–Si71": 54, "N103–Si71–S112": 76}, "imaginary_wavenumber_per_cm": 125, "bonded_neighbours_Å": {"Si71": "N66 1.73, N70 1.75, N103 1.86, N58 1.89", "N103": "H126 1.02, H104 1.03, H105 1.04, Si71 1.86", "S112": "C111 1.82", "H126": "N103 1.02"}, "bader_charges_e": {"Si71": 3.1, "N103": -1.42, "S112": -0.63, "H126": 0.46}, "gap_eV": {"r²SCAN+rVV10": 3.04, "HSE06-D3(BJ)": 3.65}, "dipole_e_Å": 0.13}, {"state": "the path's end", "is": "a minimum", "energy_eV": -0.13, "lengths_Å": {"H126–N103": 1.01, "Si71–S112": 2.28, "S112–H126": 2.58, "Si71–N103": 2.04}, "bonded_neighbours_Å": {"Si71": "N70 1.79, N66 1.82, N58 1.96, N103 2.04, S112 2.28", "N103": "H126 1.01, H105 1.02, H104 1.04, Si71 2.04", "S112": "C111 1.83, Si71 2.28", "H126": "N103 1.01"}, "bader_charges_e": {"Si71": 3.03, "N103": -1.31, "S112": -0.69, "H126": 0.4}, "gap_eV": {"r²SCAN+rVV10": 3.7, "HSE06-D3(BJ)": 4.32}, "dipole_e_Å": 0.41}, {"state": "the surface after the step", "is": "a minimum", "lengths_Å": {"Si71–S112": 2.16}, "bonded_neighbours_Å": {"Si71": "N66 1.75, N70 1.77, N58 1.81, S112 2.16", "S112": "C111 1.83, Si71 2.16"}, "bader_charges_e": {"Si71": 3.06, "S112": -0.78}, "gap_eV": {"r²SCAN+rVV10": 3.9, "HSE06-D3(BJ)": 4.62}, "band_edges_from_the_vacuum_eV": {"r²SCAN+rVV10": {"highest_filled": -4.8, "lowest_empty": -0.9}, "HSE06-D3(BJ)": {"highest_filled": -5.43, "lowest_empty": -0.81}}, "dipole_e_Å": 0.31}, {"state": "the leaving gas", "is": "a molecule of NH₃", "lengths_Å": {"H126–N103": 1.01}, "bonded_neighbours_Å": {"N103": "H126 1.01, H104 1.01, H105 1.01", "H126": "N103 1.01"}, "bader_charges_e": {"N103": -1.05, "H126": 0.35}, "homo_lumo_gap_eV": {"r²SCAN+rVV10": 6.23, "HSE06-D3(BJ)": 6.76}}, {"state": "the products together on the surface", "bonded_neighbours_Å": {"Si71": "N66 1.74, N70 1.77, N58 1.80, S112 2.17", "N103": "H105 1.01, H126 1.02, H104 1.02", "S112": "C111 1.83, Si71 2.17", "H126": "N103 1.02"}, "bader_charges_e": {"Si71": 3.06, "N103": -1.1, "S112": -0.78, "H126": 0.36}, "gap_eV": {"r²SCAN+rVV10": 3.84, "HSE06-D3(BJ)": 4.49}, "dipole_e_Å": 0.42}], "vibrations_at_its_top": {"method": "r²SCAN+rVV10, harmonic, with imaginary wavenumbers written as negative", "moving_atoms": "C6H18N2SSi", "zero_point_energy_less_the_reactants_eV": 0.11, "wavenumbers_per_cm": [3574, 3463, 3368, 3284, 3087, 3059, 3049, 3043, 3023, 3020, 3011, 3000, 2994, 2990, 2988, 2988, 2984, 2976, 1639, 1570, 1539, 1503, 1492, 1486, 1478, 1472, 1465, 1449, 1404, 1380, 1356, 1346, 1331, 1322, 1318, 1299, 1280, 1255, 1232, 1197, 1121, 1091, 1078, 1055, 1026, 988, 961, 927, 903, 894, 880, 877, 800, 750, 734, 713, 675, 649, 624, 587, 561, 480, 415, 399, 371, 302, 296, 284, 274, 260, 243, 226, 222, 185, 162, 149, 142, 110, 95, 70, 56, 55, 44, -118]}, "positions_Å": {"the saddle": "N58 -0.22 1.36 12.26; N66 2.17 2.69 12.52; N70 2.36 -0.06 13.31; Si71 1.37 1.37 13.30; N103 0.31 1.15 14.82; H104 0.00 0.17 14.81; H105 -0.51 1.78 14.72; C106 3.34 -4.77 15.95; C107 4.21 -3.74 16.67; C108 3.88 -2.32 16.24; C109 4.83 -1.26 16.79; C110 4.67 0.11 16.13; C111 3.30 0.74 16.37; S112 3.03 2.27 15.41; H113 3.58 -5.80 16.22; H114 3.44 -4.67 14.86; H115 2.29 -4.61 16.18; H116 5.27 -3.95 16.49; H117 4.07 -3.84 17.75; H118 3.89 -2.27 15.14; H119 2.85 -2.09 16.53; H120 5.87 -1.60 16.64; H121 4.70 -1.17 17.87; H122 4.81 0.01 15.05; H123 5.44 0.80 16.48; H124 2.53 0.02 16.07; H125 3.17 0.93 17.44; H126 0.87 1.39 15.65", "the surface after the step": "N58 -0.24 1.36 12.28; N66 2.20 2.70 12.59; N70 2.34 -0.04 13.30; Si71 1.28 1.38 13.26; C106 3.69 -4.65 15.88; C107 4.07 -3.40 16.67; C108 3.27 -2.18 16.23; C109 3.54 -0.93 17.07; C110 3.00 0.36 16.45; C111 1.50 0.31 16.21; S112 0.82 1.77 15.34; H113 4.35 -5.49 16.10; H114 3.72 -4.46 14.80; H115 2.67 -4.96 16.12; H116 5.14 -3.19 16.56; H117 3.91 -3.58 17.74; H118 3.51 -1.97 15.18; H119 2.21 -2.43 16.26; H120 4.62 -0.83 17.21; H121 3.11 -1.07 18.07; H122 3.50 0.52 15.49; H123 3.24 1.21 17.09; H124 1.20 -0.57 15.64; H125 0.96 0.28 17.16"}}, {"sort": "scission of its S–H bond", "equation": "HexSH → C₆H₁₃S* + H*, by S–H scission, opening one of the face's Si–N bonds", "reacting_bonds": {"where_the_path's_search_began": "with the molecule's H brought to an NH bonded to two Si, and its S to a Si atom bonded to four N and one Si, across the bond between those", "bonds_to_form": ["H126–N72", "S112–Si59"], "bonds_to_break": ["S112–H126", "N72–Si59"]}, "outcome": "Two saddles were found on the path.", "values": [{"quantity": "barrier, from the bound molecule to the highest saddle", "eV": {"r²SCAN+rVV10": 0.74, "HSE06-D3(BJ)": 0.74, "optB88-vdW": 0.77, "rev-vdW-DF2": 0.7, "ωB97M-V": 0.88}, "agreement": "The slab's 5 methods with dispersion span 0.18 eV, or 24% of r²SCAN+rVV10's value."}, {"quantity": "energy of the highest saddle, from the reactants apart", "eV": {"r²SCAN+rVV10": -0.12, "HSE06-D3(BJ)": -0.28, "optB88-vdW": -0.26, "rev-vdW-DF2": -0.1, "ωB97M-V": -0.02}, "agreement": "The slab's 5 methods with dispersion agree on the sign, and span 0.26 eV, or 217% of r²SCAN+rVV10's value."}, {"quantity": "reaction energy with all the products on the surface, from the reactants apart", "eV": {"r²SCAN+rVV10": -0.88, "HSE06-D3(BJ)": -1.0, "optB88-vdW": -1.03, "rev-vdW-DF2": -0.81, "ωB97M-V": -0.91}, "agreement": "The slab's 5 methods with dispersion agree on the sign, and span 0.22 eV, or 25% of r²SCAN+rVV10's value."}], "notes": ["Where two minima follow each other on the path, the saddle between them wasn't located. They can differ in conformation or in bonding."], "states": [{"state": "saddle 2", "is": "a saddle", "energy_eV": -0.12, "lengths_Å": {"H126–N72": 1.01, "S112–Si59": 2.37, "S112–H126": 2.76, "N72–Si59": 2.21}, "angles_deg": {"S112–H126–N72": 81, "Si59–N72–H126": 109, "H126–S112–Si59": 63, "N72–Si59–S112": 75}, "imaginary_wavenumber_per_cm": 125, "bonded_neighbours_Å": {"Si59": "N49 1.74, N55 1.75, N50 1.79, N72 2.21, S112 2.37", "N72": "H90 1.01, H126 1.01, Si69 1.74, Si59 2.21", "S112": "C111 1.82, Si59 2.37", "H126": "N72 1.01"}, "bader_charges_e": {"Si59": 3.04, "N72": -1.58, "S112": -0.67, "H126": 0.4, "sum over the atoms from the gas": -0.3}, "gap_eV": {"r²SCAN+rVV10": 3.75, "HSE06-D3(BJ)": 4.35}, "dipole_e_Å": 0.41}, {"state": "the path's end", "is": "a minimum", "energy_eV": -0.88, "lengths_Å": {"H126–N72": 1.01, "S112–Si59": 2.19, "S112–H126": 3.17, "N72–Si59": 3.48}, "bonded_neighbours_Å": {"Si59": "N55 1.70, N50 1.71, N49 1.72, S112 2.19", "N72": "H90 1.01, H126 1.01, Si69 1.71", "S112": "C111 1.83, Si59 2.19", "H126": "N72 1.01"}, "bader_charges_e": {"Si59": 3.11, "N72": -1.54, "S112": -0.78, "H126": 0.37, "sum over the atoms from the gas": -0.37}, "gap_eV": {"r²SCAN+rVV10": 3.93, "HSE06-D3(BJ)": 4.6}, "dipole_e_Å": 0.36}]}], "rates": {"about": "Rates are by transition-state theory, from each named method's energies on r²SCAN+rVV10's structures, with a value for each temperature. The spread is the range of the methods' logarithms. rev-vdW-DF2 and optB88-vdW are close kin, so their agreement shows little. Gases are ideal, with their translation, rigid rotation, symmetry number and spin. Calculated vibrations are r²SCAN+rVV10's harmonic ones, of the whole molecule and of the surface's light atoms that it engages. A small imaginary one counts as real, and any under 50 cm⁻¹ is raised to that. Estimated vibrations come from a rule of ours, which turns a gas's rigid motions into soft vibrations and is fitted to calculated ones, so their prefactors are only typical ones. On 919 calculated states, most of them outside that fit, it misses the free energy's thermal part by 12% on average (about 13-fold in a rate at 280 °C), and by far more with bulky ligands, so it's shifted to match a like calculated state where there is one. Every site is taken to cover 0.2 nm², to match the calculated one, to ignore its neighbours and to trap each molecule that strikes it while it's empty. Desorption follows from that by detailed balance. “At once” marks a constant over kT/h, about 10¹³ s⁻¹, where this theory fails and no spread is given. A reaction's rate is how fast an unreacted site is converted for good, if that were its only reaction. A product can fall back until its by-product leaves, or until a further step uses it up, which is assumed to take a second. Only the time that a site spends unreacted is counted, so a rate can exceed that step's. The rate includes the wait for a molecule, so it can't exceed the collisions, and methods that all reach that limit may still differ on the barrier. Tunnelling, other conformers and a weakly bound molecule's free gliding are left out, so the spread isn't the whole error. These are single steps on an ideal face, and not rates of growth.", "celsius": [150, 250, 350, 450], "gas_pressure_Pa": 10, "log10_collisions_with_a_site_per_second": [4.4, 4.3, 4.3, 4.3], "the_whole_molecule": {"vibrations": "calculated", "entropy_of_adsorption_J_per_mol_K_at_250_C_and_1_bar": -187, "desorption": {"log10_prefactor_per_second_at_250_C": 17.9, "arrhenius_activation_energy_eV_at_250_C": {"r²SCAN+rVV10": 0.76, "rev-vdW-DF2": 0.71, "optB88-vdW": 0.93, "HSE06-D3(BJ)": 0.92, "ωB97M-V": 0.81}, "log10_rate_constant_per_second": {"r²SCAN+rVV10": [8.8, 10.5, 11.7, 12.5], "rev-vdW-DF2": [9.4, 11.1, 12.1, 12.9], "optB88-vdW": [6.8, 8.9, 10.3, 11.3], "HSE06-D3(BJ)": [6.9, 9.0, 10.4, 11.4], "ωB97M-V": [8.2, 10.1, 11.3, 12.2], "spread": [2.6, 2.2, 1.8, 1.6]}}, "log10_share_of_sites_taken_if_it_did_not_react": {"r²SCAN+rVV10": [-4.4, -6.2, -7.4, -8.3], "rev-vdW-DF2": [-5.1, -6.7, -7.9, -8.6], "optB88-vdW": [-2.4, -4.6, -6.0, -7.1], "HSE06-D3(BJ)": [-2.5, -4.7, -6.1, -7.2], "ωB97M-V": [-3.9, -5.8, -7.0, -7.9], "spread": [2.7, 2.1, 1.9, 1.5]}}, "reactions": [{"equation": "NH₂* + HexSH → C₆H₁₃S* + NH₃", "vibrations": "calculated", "over_its_transition_state_from_the_bound_molecule": {"log10_prefactor_per_second_at_250_C": 11.5, "arrhenius_activation_energy_eV_at_250_C": {"r²SCAN+rVV10": 1.04, "rev-vdW-DF2": 0.99, "optB88-vdW": 1.04, "HSE06-D3(BJ)": 1.04, "ωB97M-V": 1.07}, "log10_rate_constant_per_second": {"r²SCAN+rVV10": [-0.9, 1.5, 3.1, 4.2], "rev-vdW-DF2": [-0.3, 2.0, 3.5, 4.6], "optB88-vdW": [-0.9, 1.5, 3.1, 4.2], "HSE06-D3(BJ)": [-0.9, 1.5, 3.1, 4.2], "ωB97M-V": [-1.3, 1.2, 2.8, 4.0], "spread": [1.0, 0.8, 0.7, 0.6]}}, "log10_reverse_rate_constant_per_second": {"r²SCAN+rVV10": [-1.2, 1.1, 2.7, 3.8], "rev-vdW-DF2": [-1.1, 1.2, 2.8, 3.9], "optB88-vdW": [-1.4, 0.9, 2.5, 3.7], "HSE06-D3(BJ)": [-1.7, 0.7, 2.3, 3.5], "ωB97M-V": [-1.6, 0.8, 2.4, 3.5], "spread": [0.6, 0.5, 0.5, 0.4]}, "desorption_of_its_by_product": {"log10_prefactor_per_second_at_250_C": 14.9, "arrhenius_activation_energy_eV_at_250_C": {"r²SCAN+rVV10": 0.43, "rev-vdW-DF2": 0.41, "optB88-vdW": 0.47, "HSE06-D3(BJ)": 0.45, "ωB97M-V": 0.43}, "log10_rate_constant_per_second": {"r²SCAN+rVV10": [9.7, 10.7, 11.4, 11.8], "rev-vdW-DF2": [10.0, 11.0, 11.6, 12.0], "optB88-vdW": [9.3, 10.4, 11.1, 11.6], "HSE06-D3(BJ)": [9.5, 10.5, 11.2, 11.7], "ωB97M-V": [9.7, 10.7, 11.4, 11.8], "spread": [0.7, 0.6, 0.5, 0.4]}}, "log10_chance_that_a_colliding_molecule_reacts_before_it_leaves": {"r²SCAN+rVV10": [-9.7, -9.1, -8.6, -8.3], "rev-vdW-DF2": [-9.7, -9.1, -8.7, -8.3], "optB88-vdW": [-7.6, -7.4, -7.2, -7.1], "HSE06-D3(BJ)": [-7.8, -7.5, -7.4, -7.2], "ωB97M-V": [-9.5, -8.9, -8.5, -8.2], "spread": [2.1, 1.7, 1.5, 1.2]}, "log10_rate_per_site_per_second_if_it_were_the_only_reaction": {"r²SCAN+rVV10": [-5.3, -4.7, -4.3, -4.0], "rev-vdW-DF2": [-5.4, -4.8, -4.4, -4.1], "optB88-vdW": [-3.3, -3.1, -3.0, -2.8], "HSE06-D3(BJ)": [-3.4, -3.2, -3.1, -2.9], "ωB97M-V": [-5.2, -4.6, -4.2, -3.9], "spread": [2.1, 1.7, 1.4, 1.3]}}, {"equation": "HexSH → C₆H₁₃S* + H*, by S–H scission, opening one of the face's Si–N bonds", "note": "By r²SCAN+rVV10 at 150 °C its product mostly falls back, so its rate rests on the assumed further step, and would be higher if that is quicker.", "vibrations": "calculated and estimated", "over_its_transition_state_from_the_bound_molecule": {"log10_prefactor_per_second_at_250_C": 11.5, "log10_rate_constant_per_second": {"r²SCAN+rVV10": [1.9, 3.7, 5.0, 5.9], "rev-vdW-DF2": [2.4, 4.1, 5.3, 6.2], "optB88-vdW": [1.5, 3.5, 4.7, 5.7], "HSE06-D3(BJ)": [2.0, 3.8, 5.0, 5.9], "ωB97M-V": [0.2, 2.4, 3.8, 4.9], "spread": [2.2, 1.7, 1.5, 1.3]}}, "log10_rate_per_site_per_second_if_it_were_the_only_reaction": {"r²SCAN+rVV10": [-5.9, -7.7, -8.9, -9.8], "rev-vdW-DF2": [-6.8, -8.5, -9.6, -10.4], "optB88-vdW": [-4.1, -6.2, -7.7, -8.8], "HSE06-D3(BJ)": [-4.5, -6.6, -8.0, -9.0], "ωB97M-V": [-5.6, -7.4, -8.7, -9.6], "spread": [2.7, 2.3, 1.9, 1.6]}}]}, "run_times": ["placing of the adsorbate's starts, by geometry alone: 4 s on 4 vCPUs (AMD EPYC).", "relaxations with a learned potential, and not DFT, 2 runs (126 atoms): 2 to 29 s each on one shared H100.", "anneals by molecular dynamics, and relaxations with a learned potential, and not DFT, 3 runs (122 to 126 atoms): 14 to 37 s each on one shared H100.", "search for poses with the learned potential PET-MAD-S 1.6.0 and D3 (126 atoms): 1,218 s on 16 vCPUs (AMD EPYC).", "r²SCAN+rVV10 relaxation, with the learned potential PET-MAD choosing the steps, 13 runs (105 to 126 atoms): 31 to 79 s each on 16 vCPUs (AMD EPYC, Intel Xeon).", "r²SCAN+rVV10 single point, with a search for lower electronic states, 17 runs (105 to 126 atoms): 35 to 158 s each on 16 vCPUs (AMD EPYC, Intel Xeon).", "r²SCAN+rVV10 relaxation of a molecule in the DFT code, with the learned potential PET-MAD choosing the steps, 2 runs (4 to 21 atoms): 22 to 25 s each on 8 vCPUs (AMD EPYC, Intel Xeon).", "r²SCAN+rVV10 single point of a molecule in the DFT code, with a search for lower electronic states, 2 runs (4 to 21 atoms): 25 to 30 s each on 8 vCPUs (AMD EPYC, Intel Xeon).", "search for the step's paths with the learned potential PET-MAD and D3(BJ), 2 runs (126 atoms): 5,647 to 12,597 s each on 16 vCPUs (AMD EPYC).", "first guesses at the step's saddles with the learned potential PET-MAD and D3(BJ), 2 runs (126 atoms): 422 to 429 s each on 16 vCPUs (AMD EPYC).", "searches for saddles and their ends with a learned potential, and not DFT, 6 runs (126 atoms): 29 to 428 s each on one shared H100.", "turning groups about their bonds, with no energies, 2 runs: 3 to 4 s each on 4 vCPUs (AMD EPYC).", "checks of the proposed structures with the learned potential PET-MAD and D3(BJ), 2 runs (126 atoms): 236 to 308 s each on 8 vCPUs (AMD EPYC).", "r²SCAN+rVV10 search for saddles and their ends in the DFT code, with the learned potential PET-MAD choosing the steps, 3 runs (126 atoms): 836 to 1,761 s each on 16 vCPUs (AMD EPYC).", "rev-vdW-DF2 single point of a molecule in the DFT code, with a search for lower electronic states, 2 runs (4 to 21 atoms): 19 to 24 s each on 8 vCPUs (AMD EPYC).", "optB88-vdW single point of a molecule in the DFT code, with a search for lower electronic states, 2 runs (4 to 21 atoms): 21 to 24 s each on 8 vCPUs (AMD EPYC, Intel Xeon).", "HSE06-D3(BJ) single point of a molecule in the DFT code, with a search for lower electronic states (21 atoms): 17 s on one H200.", "ωB97M-V single point of a molecule in the DFT code, with a search for lower electronic states (21 atoms): 16 s on one H100.", "rev-vdW-DF2 single point, with a search for lower electronic states, 3 runs (105 to 126 atoms): 25 to 175 s each on 16 vCPUs (AMD EPYC, Intel Xeon).", "optB88-vdW single point, with a search for lower electronic states, 3 runs (105 to 126 atoms): 31 to 90 s each on 16 vCPUs (AMD EPYC, Intel Xeon).", "HSE06-D3(BJ) single point, with a search for lower electronic states, 2 runs (105 to 126 atoms): 13 to 18 s each on one H200.", "ωB97M-V single point, with a search for lower electronic states (105 atoms): 30 s on one H100.", "rev-vdW-DF2 single points on 4 structures in the DFT code, with a search for lower electronic states, 2 runs (126 atoms): 163 to 197 s each on 16 vCPUs (AMD EPYC).", "optB88-vdW single points on 4 structures in the DFT code, with a search for lower electronic states, 2 runs (126 atoms): 163 to 181 s each on 16 vCPUs (AMD EPYC).", "HSE06-D3(BJ) single points on 4 structures in the DFT code, with a search for lower electronic states (126 atoms): 51 s on one H100.", "ωB97M-V single points on 4 structures in the DFT code, with a search for lower electronic states (126 atoms): 98 s on one H200.", "HSE06-D3(BJ) single point of a molecule in the DFT code, with a search for lower electronic states (4 atoms): 20 s on 8 vCPUs (Intel Xeon).", "ωB97M-V single point of a molecule in the DFT code, with a search for lower electronic states (4 atoms): 39 s on 8 vCPUs (AMD EPYC).", "HSE06-D3(BJ) single points on 4 structures in the DFT code, with a search for lower electronic states (126 atoms): 55 s on one H200.", "ωB97M-V single points on 4 structures in the DFT code, with a search for lower electronic states (126 atoms): 100 s on one H100.", "r²SCAN+rVV10 force constants by finite differences in the DFT code, 14 runs (105 to 126 atoms): 175 to 1,404 s each on 16 vCPUs (AMD EPYC, Intel Xeon).", "r²SCAN+rVV10 force constants by finite differences in the DFT code, 2 runs (4 to 21 atoms): 94 to 573 s each on 8 vCPUs (AMD EPYC, Intel Xeon).", "ωB97M-V single point, with a search for lower electronic states (126 atoms): 22 s on one H200.", "HSE06-D3(BJ) single point, with a search for lower electronic states (126 atoms): 342 s on 16 vCPUs (Intel Xeon).", "ωB97M-V single point, with a search for lower electronic states (126 atoms): 661 s on 16 vCPUs (Intel Xeon)."]}